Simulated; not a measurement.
{"formula": "LiNiRhO4", "space_group": "Imma", "property": "magnetic ground state among collinear orders", "method": {"name": "r²SCAN+U (U = 2.4 eV on Ni)", "program": "dft", "known_error": "On oxides and halides with a U in our tests, it told rightly whether a magnet has a net moment or is an antiferromagnet in 158 of 184, missed measured ordered moments by 0.3 μB on average, and gave an order to 10 of 11 that really have none. Its competing phases and elements may have used any of our builds. Put on one zero, their energies agreed within 0.13 meV per atom in nine of ten, but about one magnetic run in fifty ended in another state."}, "notes": ["The moments are spins alone, and a site's is that within a sphere whose radius is about 0.4 of its atom's shortest bond. That holds only a third to three quarters of a 4d or 5d ion's spin.", "A label such as O1 counts that element's sites, in the structure's order.", "The polarisation is averaged over about 0.1 eV."], "caution": "Some of these results are doubtful; see the notes after them.", "values": {"magnetic_order": "ferrimagnetic", "kind_of_order_is_decided_in_this_method": true, "net_moment_μB_per_formula_unit": 0.0, "site_moments_μB": {"Ni": 1.24, "Rh": -0.63, "O1": -0.15, "O2": -0.09}, "spin_polarisation_at_fermi_level_percent": 100, "whole_band_gap_of_the_insulating_spin_eV": 2.54, "list_of_orders": [{"order": "the ground state's order (spins opposed in none of the Ni–Ni pairs at 2.86 Å, all of the Ni–Rh pairs at 2.95 Å and none of the Rh–Rh pairs at 5.09 Å)", "energy_meV_per_magnetic_atom": 0}, {"order": "spins opposed in half of the Ni–Ni pairs at 2.86 Å, 3/4 of the Ni–Rh pairs at 2.95 Å and half of the Rh–Rh pairs at 5.09 Å", "energy_meV_per_magnetic_atom": 34}, {"order": "spins opposed in none of the Ni–Ni pairs at 2.86 Å, half of the Ni–Rh pairs at 2.95 Å and all of the Rh–Rh pairs at 5.09 Å", "energy_meV_per_magnetic_atom": 44}, {"order": "spins opposed in all of the Ni–Ni pairs at 2.86 Å (no moment on Rh)", "energy_meV_per_magnetic_atom": 46}]}, "structure": {"cell": {"a": 5.725, "b": 5.991, "c": 8.427}, "sites": [["Li", "4e", 0, 0.25, 0.6358], ["Ni", "4c", 0.25, 0.25, 0.25], ["Rh", "4a", 0, 0, 0], ["O", "8h", 0, 0.0331, 0.2333], ["O", "8i", 0.2258, 0.25, 0.001]], "relaxed_in": "r²SCAN+U (U = 2.4 eV on Ni)", "starting_structure": "a calculated one from the Alexandria database"}, "ground_state": {"method": "r²SCAN+U", "program": "dft", "energy_above_hull_meV_per_atom": 16}, "notes_on_the_results": {"notes": ["By their coarse meshes of k-points, the list's energies can be several meV off.", "Spins are parallel out to 2.86 Å, and opposed in all of the Ni–Rh pairs at 2.95 Å and in none of the Rh–Rh pairs at 3.00 Å.", "This is the lowest state found from 11 collinear starts. The list's distances and energies, per Ni or Rh atom, are from rougher runs with fewer k-points, on the structure relaxed from parallel spins. Some spins of a parallel start turned over by themselves, so there is no relaxed parallel state to compare with. The list leaves out further states, from +47 up.", "The electrons with a U may settle in several states, and this is the lowest that a search found in this cell.", "It is a half-metal, with its gap in the spin of the negative moments.", "The crystal comes out as a metal with its U, which suits insulators: a U favours moments, and an order of charges or orbitals that would open a gap can be missed.", "The ground state leaves out spin–orbit coupling, which is strong on Rh, and can change or remove the moments, and with them the order and any gap."]}}